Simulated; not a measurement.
{"formula": "KTl2F8", "space_group": "C2/m", "property": "band gap", "method": {"name": "HSE06, without phonons or spin–orbit coupling, but for the values that name the coupling", "program": "dft", "known_error": "We have no test on such magnets, and in our tests on 44 magnetic insulators of 3d metals HSE06 missed the measured gap by 0.7 eV on average."}, "notes": ["The least direct gap is taken within one spin.", "HSE06's band edges were sought on its k-mesh, at points where the ground state's bands lie at or near their edges, and where its own levels pointed to a narrower gap. So a place that symmetry doesn't fix is usually taken from those bands, and is only rough.", "That is with the moments along c, and is only an estimate, since a magnet's band edges may be other states in the two methods.", "Coordinates of k are in the reciprocal axes of the conventional cell.", "The remaining notes are on the crystal's structure and ground state.", "r²SCAN can choose the wrong magnetic order, or give one to a crystal that really has none."], "caution": "The crystal's structure or ground state is in some doubt; see the notes after the results.", "values": {"band_gap_eV": 3.21, "gap_type": "indirect", "valence_top_at": "near k = (0.51, 0, −0.45)", "conduction_bottom_at": "zone-boundary point k = (0, 1, 0.5)", "least_direct_gap_eV": 3.27, "least_direct_gap_at": "zone-boundary point k = (0.5, 0.5, −0.5)", "band_gap_with_spin_orbit_eV": 3.18, "sizes_of_the_largest_moments_within_atomic_spheres_μB": {"F": 0.48}}, "structure": {"cell": {"a": 6.755, "b": 10.896, "c": 4.203, "beta": 95.71}, "sites": [["K", "2a", 0, 0, 0], ["Tl", "4h", 0, 0.3095, 0.5], ["F", "4g", 0, 0.2534, 0], ["F", "4i", 0.4313, 0, 0.1914], ["F", "8j", 0.1983, 0.1345, 0.5352]], "relaxed_in": "r²SCAN", "starting_structure": "a calculated one from the Alexandria database"}, "ground_state": {"method": "r²SCAN", "program": "dft", "energy_above_hull_meV_per_atom": 19, "band_gap_eV": 1.62, "band_gap_with_spin_orbit_eV": 1.59, "magnetic_order": "ferromagnetic", "kind_of_order_is_decided_in_this_method": false}, "notes_on_the_results": {"notes": ["Both edges belong to the minority spin.", "The gap with spin–orbit coupling is HSE06's, less the 0.03 eV that the coupling takes from the gap in r²SCAN on this structure.", "The remaining notes are on the crystal's structure and ground state.", "The magnetic order is undecided, since the lowest states are too close to rank with confidence."]}, "run_times": {"this_property": ["HSE06 single point with band energies (11 atoms, 54 k-points, bands at 6 k-points, spin-polarised): 32 s on 16 vCPUs (Intel Xeon)."]}}